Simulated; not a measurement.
{"formula": "InSe", "space_group": "R3m", "property": "a dopant's or impurity's charge states, levels and formation energy", "of": {"defect": "C on Se's site", "site": ["Se", "3a", 0, 0, 0.2832]}, "series": ["Guests on Se's site in InSe (R3m)", "C on Se's site in different crystals"], "results": {"r²SCAN+rVV10": {"method": {"name": "r²SCAN+rVV10 supercell at one k-point, searched from several starting structures in PBEsol, corrected for its size, and set against HSE06's band edges, with the energies of the states that are stable or nearly so from a larger supercell of 128 atoms at four k-points", "program": "VASP 6.6.1 for the supercells and the alignment of the band edges, and our DFT code for the host's permittivities, gap in HSE06 and competing phases, with our own scripts for the search, the relaxations and the size correction", "known_error": "As it's run here, against 16 measured levels of s and p elements on a site (12 in Si or Ge), this method was 0.09 eV off on average, or 7% of the gap (34% at worst), where guessing mid-gap is 31% off. That passed our mark. It gave no value for 2 more. The tests of the method as it's run here weren't blind: the calculation, and our rules for which values count, were refined after results on those cases had been seen, though nothing was fitted to them. Formation energies were checked only for 8 interstitial 3d metals in Si, and were 0.43 eV (16%) from measured ones on average, and mostly too low.", "formation_energies": "They are VASP's, all raised by 0.05 eV, which is our DFT code's difference from it on single points at a charge of −1, each with its own elements. That is because VASP's PAW files here are lighter."}, "values": {"host_band_gap_in_HSE06_eV": 1.16, "stable_charges": [0, -1], "further_charges_may_be_stable": true, "transition_levels": [{"charges": "0/-1", "above_valence_band_eV": null, "below_conduction_band_eV": null}], "formation_energy_with_fermi_level_at_valence_band_top_eV": {"0": 3.9, "-1": 4.21, "-2": 5.8}, "formation_energy_with_fermi_level_in_mid_gap_eV": 3.63, "growth_for_these_energies": {"favours_the_defect": "most", "chemical_potentials_from_elements_at_0_K_eV": {"C": 0.0, "Se": -1.31}, "in_equilibrium_with": ["elemental C", "elemental In"]}, "unpaired_electrons": {"0": 0, "-1": 1}, "capture_of_a_carrier": {"check_of_the_relaxation_energy": {"method": "r²SCAN+rVV10 in VASP, on its own structures, corrected for each cell's size", "in_the_first_supercell_at_one_k_point_eV": 0.09, "in_128_atoms_with_four_k_points_eV": 0.11}, "charge_before": 0, "captures": "electron", "zero_phonon_line_eV": 0.85, "relaxation_energy_eV": 0.09, "mean_phonon_energy_meV": null, "huang_rhys_factor": null, "classical_barrier_to_nonradiative_capture_eV": null, "emission_peak_if_radiative_eV": 0.76, "emission_width_at_300_K_eV": 0.16}}, "bader_charges": {"method": "Bader's partition of r²SCAN+rVV10's density in our DFT code, on VASP's structures and spins, in units of e. They are usually much smaller than formal charges.", "by_the_cell's_charge": {"0": {"guest": -1.07, "atom_that_it_replaces": -0.77, "nearest_neighbours": [{"element": "In", "count": 3, "mean_charge": 0.86, "in_the_perfect_crystal": 0.77}]}, "−1": {"guest": -1.14, "atom_that_it_replaces": -0.77, "nearest_neighbours": [{"element": "In", "count": 3, "mean_charge": 0.86, "in_the_perfect_crystal": 0.77}]}}}, "second_code": {"method": "Our DFT code repeated the stable states in r²SCAN+rVV10 as single points on VASP's structures and spins, with its own PAW files and its own energies of the elements. It then searched each for a lower electronic state, with the spin free and the atoms held. The structures, the band edges, any change in a larger supercell and any hydrogen-like estimate are taken from the first calculation, so those aren't checked.", "formation_energy_from_the_elements_in_mid_gap": {"VASP_eV": 4.89, "dft_eV": 4.94, "difference_as_percent": 0.9}, "search_by_charge": {"0": "It found no state more than 0.05 eV lower.", "−1": "It found no state more than 0.05 eV lower."}}}, "HSE06": {"method": {"name": "HSE06 supercell at one k-point, with the atoms relaxed from where r²SCAN+rVV10 left them after a search in PBEsol, and corrected for its size, with r²SCAN+rVV10's changes of energy in a larger supercell of 128 atoms at four k-points", "program": "Our DFT code, after the semilocal runs in VASP 6.6.1, with our own scripts for the search, the relaxations and the size correction", "known_error": "As it's run here, against 18 measured levels of s and p elements on a site (13 in Si or Ge), this method was 0.08 eV off on average, or 9% of the gap (36% at worst), and mostly too high, where guessing mid-gap is 32% off. That passed our mark. The tests of the method as it's run here weren't blind: the calculation, and our rules for which values count, were refined after results on those cases had been seen, though nothing was fitted to them."}, "values": {"host_band_gap_eV": 1.15, "stable_charges": [0, -1], "further_charges_may_be_stable": true, "transition_levels": [{"charges": "0/-1", "above_valence_band_eV": 0.25, "below_conduction_band_eV": 0.89}], "capture_of_a_carrier": {"check_of_the_relaxation_energy": {"method": "r²SCAN+rVV10 in VASP, on its own structures, corrected for each cell's size", "in_the_first_supercell_at_one_k_point_eV": 0.09, "in_128_atoms_with_four_k_points_eV": 0.11}, "charge_before": 0, "captures": "electron", "zero_phonon_line_eV": 0.89, "relaxation_energy_eV": 0.11, "mean_phonon_energy_meV": null, "huang_rhys_factor": null, "classical_barrier_to_nonradiative_capture_eV": null, "emission_peak_if_radiative_eV": 0.78, "emission_width_at_300_K_eV": 0.18}}}, "DD-RSH-CAM": {"method": {"name": "DD-RSH-CAM supercell at one k-point, with the atoms relaxed from where r²SCAN+rVV10 left them after a search in PBEsol, and corrected for its size, with r²SCAN+rVV10's changes of energy in a larger supercell of 128 atoms at four k-points", "program": "Our DFT code, after the semilocal runs in VASP 6.6.1, with our own scripts for the search, the relaxations and the size correction", "known_error": "As it's run here, against 16 measured levels of s and p elements on a site (13 in Si or Ge), this method was 0.10 eV off on average, or 10% of the gap (42% at worst), and mostly too high, where guessing mid-gap is 31% off. That passed our mark. It gave no value for 2 more. The tests of the method as it's run here weren't blind: the calculation, and our rules for which values count, were refined after results on those cases had been seen, though nothing was fitted to them."}, "values": {"host_band_gap_eV": 1.45, "stable_charges": [0, -1], "further_charges_may_be_stable": true, "transition_levels": [{"charges": "0/-1", "above_valence_band_eV": 0.36, "below_conduction_band_eV": 1.09}], "capture_of_a_carrier": {"check_of_the_relaxation_energy": {"method": "r²SCAN+rVV10 in VASP, on its own structures, corrected for each cell's size", "in_the_first_supercell_at_one_k_point_eV": 0.09, "in_128_atoms_with_four_k_points_eV": 0.11}, "charge_before": 0, "captures": "electron", "zero_phonon_line_eV": 1.09, "relaxation_energy_eV": 0.12, "mean_phonon_energy_meV": null, "huang_rhys_factor": null, "classical_barrier_to_nonradiative_capture_eV": null, "emission_peak_if_radiative_eV": 0.97, "emission_width_at_300_K_eV": 0.18}}}}, "agreement": "The functionals r²SCAN+rVV10, HSE06 and DD-RSH-CAM agree that this defect can turn negative (an acceptor level), and that it is stable at a charge of 0 and −1. A level counts here however deep it is, and needn't dope the crystal. Further charges may be stable in each. The one level that can be compared is (0/−1): HSE06 and DD-RSH-CAM put it 22% and 25% of the way up their gaps, and differ by 3% of the gap. Levels that aren't settled in r²SCAN+rVV10 are left out of this comparison, and may differ more. These results aren't independent: the hybrids start from r²SCAN+rVV10's structures and spins, or from each other's, and try no other charge, and r²SCAN+rVV10 takes HSE06's band edges.", "formation_energy_from_the_elements_in_mid_gap": {"about": "The guest comes from its element at 0 K, and any atom that it replaces returns to its own, so no compound limits their chemical potentials. The Fermi level is in the middle of HSE06's gap, and each method has its own lowest charge there. The elements have r²SCAN's structures and magnetic orders in each method, but for weak moments and moves worth under 0.05 eV, and any change that r²SCAN found in a larger supercell is added in each. Unless it's noted otherwise, the r²SCAN and rev-vdW-DF2 values are VASP's, shifted by our DFT code's difference from it on single points in r²SCAN. The HSE06 value comes from the same code and supercells as its levels, with no dispersion forces. The rev-vdW-DF2 value comes from single points in VASP on r²SCAN's structures and spins, at each charge within 0.5 eV of the lowest in r²SCAN. HSE06's and rev-vdW-DF2's formation energies haven't been checked against measurements.", "r²SCAN+rVV10": {"program": "VASP, shifted towards our DFT code", "charge": -1, "energy_eV": 4.94}, "HSE06": {"program": "our DFT code", "charge": -1, "energy_eV": 5.05, "by_charge_with_fermi_level_at_valence_band_top_eV": {"0": 5.37, "−1": 5.63}}, "rev-vdW-DF2": {"program": "VASP, shifted towards our DFT code", "charge": -1, "energy_eV": 4.78}, "agreement": {"on_the_sign": "they agree", "spread_eV": 0.27, "spread_as_percent_of_the_mean_size": 5}}, "explaining_quantities": {"about": "These are for the first supercell, and the charges that came out stable, except those whose energy is only an estimate. Each functional relaxes from the last one's structure, and stops once it's predicted to gain under 8 meV more (16 in r²SCAN, after its first step), so distances may be a few hundredths of an Å off its own minimum, or still the last one's. One k-point can split bonds that should be equal, by as much as 6% for a soft centre in a narrow gap, and so a splitting of that size doesn't show a real distortion. A guest's move off its site may be false too. Orbitals are Kohn–Sham ones at the supercell's one k-point, which misses the band edges, and count from that functional's own valence-band top with no correction for the cell's charge, so they aren't transition levels. The nearest atoms needn't all be bonded.", "host_band_edges_on_r²SCAN+rVV10's_structure_with_the_mean_potentials_aligned": {"r²SCAN+rVV10": {"valence_band_top_eV": 0.0, "conduction_band_bottom_eV": 0.79}, "HSE06": {"valence_band_top_eV": -0.2, "conduction_band_bottom_eV": 0.96}}, "host_static_permittivity_in_r²SCAN_principal_values": [7.6, 10.7, 10.7], "r²SCAN+rVV10": {"moments_and_shares": "within VASP's atomic spheres", "nearest_atoms_of_the_replaced_atom_Å": {"In": [2.65, 2.65, 2.65]}, "by_charge": {"0": {"no_atom_moved_in_this_functional": true, "nearest_atoms_Å": {"In": [2.17, 2.17, 2.18]}, "guest_off_its_site_Å": 0.65, "largest_move_of_a_host_atom_Å": 0.26, "the_cell's_moment_μB": 0, "highest_filled_orbital": {"eV": -0.33, "percent_on_the_guest": 9}, "lowest_empty_orbital": {"eV": 0.36, "percent_on_the_guest": 33}}, "-1": {"no_atom_moved_in_this_functional": true, "nearest_atoms_Å": {"In": [2.17, 2.18, 2.18]}, "guest_off_its_site_Å": 0.58, "largest_move_of_a_host_atom_Å": 0.26, "the_cell's_moment_μB": 1, "moment_on_the_guest_μB": 0.4, "highest_filled_orbital": {"eV": 0.06, "percent_on_the_guest": 14}, "lowest_empty_orbital": {"eV": 1.41, "percent_on_the_guest": 29}}}}, "HSE06": {"moments_and_shares": "Hirshfeld's and Voronoi's, in our DFT code", "nearest_atoms_of_the_replaced_atom_Å": {"In": [2.64, 2.64, 2.64]}, "by_charge": {"0": {"nearest_atoms_Å": {"In": [2.16, 2.16, 2.17]}, "guest_off_its_site_Å": 0.66, "largest_move_of_a_host_atom_Å": 0.25, "the_cell's_moment_μB": 0, "highest_filled_orbital": {"eV": -0.32, "percent_on_the_guest": 9}, "lowest_empty_orbital": {"eV": 0.68, "percent_on_the_guest": 44}}, "-1": {"nearest_atoms_Å": {"In": [2.16, 2.16, 2.17]}, "guest_off_its_site_Å": 0.59, "largest_move_of_a_host_atom_Å": 0.26, "the_cell's_moment_μB": 1, "moment_on_the_guest_μB": 0.68, "highest_filled_orbital": {"eV": 0.05, "percent_on_the_guest": 16}, "lowest_empty_orbital": {"eV": 1.84, "percent_on_the_guest": 38}}}}, "DD-RSH-CAM": {"moments_and_shares": "Hirshfeld's and Voronoi's, in our DFT code", "nearest_atoms_of_the_replaced_atom_Å": {"In": [2.64, 2.64, 2.64]}, "by_charge": {"0": {"nearest_atoms_Å": {"In": [2.17, 2.17, 2.17]}, "guest_off_its_site_Å": 0.66, "largest_move_of_a_host_atom_Å": 0.25, "the_cell's_moment_μB": 0, "highest_filled_orbital": {"eV": -0.35, "percent_on_the_guest": 8}, "lowest_empty_orbital": {"eV": 0.98, "percent_on_the_guest": 45}}, "-1": {"nearest_atoms_Å": {"In": [2.16, 2.17, 2.17]}, "guest_off_its_site_Å": 0.59, "largest_move_of_a_host_atom_Å": 0.26, "the_cell's_moment_μB": 1, "moment_on_the_guest_μB": 0.7, "highest_filled_orbital": {"eV": 0.0, "percent_on_the_guest": 14}, "lowest_empty_orbital": {"eV": 2.15, "percent_on_the_guest": 34}}}}}, "structure": {"host": {"relaxed_in": "r²SCAN+rVV10", "relaxed_by": "our DFT code", "cell": {"a": 4.019, "c": 25.252}, "sites": [["In", "3a", 0, 0, 0], ["In", "3a", 0, 0, 0.1103], ["Se", "3a", 0, 0, 0.2832], ["Se", "3a", 0, 0, 0.4938]], "starting_structure": "a calculated one from the Materials Project"}, "defect_in_r²SCAN+rVV10": {"supercell_vectors_Å": [[-8.038, 2.32, -8.417], [-2.01, -8.122, -8.417], [-10.048, 1.16, 8.417]], "the_16_nearest_atoms_from_the_guest_by_charge_Å": {"0": [["In", 0.01, -2.11, 0.48], ["In", 1.83, 1.05, 0.5], ["In", -1.83, 1.07, 0.51], ["Se", -3.99, 0.0, -0.63], ["Se", -2.0, 3.46, -0.65], ["Se", 2.01, 3.47, -0.62], ["Se", 4.0, -0.01, -0.63], ["In", 0.01, -2.32, 3.33], ["Se", -1.98, -3.48, -0.63], ["In", 2.02, 1.15, 3.34], ["In", -2.0, 1.16, 3.35], ["Se", 2.0, -3.49, -0.65], ["Se", 0.0, 2.3, -3.7], ["Se", -2.0, -1.17, -3.69], ["Se", 2.01, -1.16, -3.7], ["Se", 0.01, -0.01, 4.64]], "-1": [["In", 0.02, -2.1, 0.56], ["In", -1.82, 1.06, 0.57], ["In", 1.82, 1.05, 0.58], ["Se", -3.99, 0.0, -0.58], ["Se", 4.0, 0.0, -0.58], ["Se", -1.99, -3.48, -0.58], ["Se", 2.01, 3.47, -0.57], ["Se", -1.99, 3.47, -0.59], ["Se", 2.01, -3.48, -0.59], ["In", 0.02, -2.32, 3.37], ["In", -2.0, 1.17, 3.38], ["In", 2.03, 1.16, 3.39], ["Se", 0.02, 2.32, -3.64], ["Se", -2.0, -1.16, -3.65], ["Se", 2.02, -1.15, -3.65], ["In", -4.0, -2.32, 0.68]]}}}, "notes": {"on all the methods": ["Charges from 0 to −2 were calculated, in a supercell of 48 atoms whose images lie 11.9 Å apart. There, at one mean-value k-point, away from Γ, VASP relaxed 36 defect structures with PBEsol, and then, with r²SCAN+rVV10, the best at each charge that the defect held. A relaxation stops, often at its first step in the second functional, once it is predicted to gain under 4 meV more in the first or 8 meV in the second (16 after its first step), and that gain is counted. One that runs out of steps may have up to 50 meV left. The size correction (after Kumagai and Oba) uses a static permittivity of 7.6 to 10.7 by axis. Of the structures in PBEsol, 12 began from random distortions on the reported site, at charges of 0, −1 and −2. Where PBEsol left other forms near the best there, the lowest few were relaxed in r²SCAN+rVV10 too. Last, three in PBEsol began from the best structure of a nearby charge. That stage found no clearly lower state that is counted. Each of two sites of Se had its own search through the charges. The numbers here are for the site Se1, on which the defect costs least in r²SCAN+rVV10, to within 0.05 eV, at a charge of 0.", "No run was made at a positive charge, since the search stops where PBEsol shows no level of the defect's own for more holes, so such a state isn't ruled out.", "The levels on the other site are only for information, and are from r²SCAN+rVV10's energies in the first supercell, counted from HSE06's valence-band top. On Se2 it costs 0.01 eV more in mid-gap, and has (0/−1) at 0.37 eV, though not all of that is settled.", "Only the nearest neighbours are listed, so longer bonds may be left out.", "An element's sites are numbered in the order in which the structure lists them.", "Every value leaves out spin–orbit coupling, which in r²SCAN+rVV10 narrows the host's gap by 0.02 eV (3%).", "The host was relaxed with its symmetry kept. On a coarser k-mesh that both codes took, VASP's gap with the supercell's PAW files differs from our DFT code's in HSE06 by −0.017 eV (−1.5%), and in DD-RSH-CAM by −0.008 eV (−0.5%).", "DD-RSH-CAM's share of exact exchange comes from the electronic permittivity in r²SCAN, and wasn't made self-consistent. Fitted to the screening in the random-phase approximation on r²SCAN's bands, its inverse range is 1.18 Å⁻¹.", "The search can still miss a lower structure. In 91 settled defects of a random sample, twelve further random starting structures at each charge that they held lowered the least energy at some Fermi level by over 0.1 eV in 11, in r²SCAN's first supercell. The median of those falls was 0.4 eV (17% of the gap), and the largest 1.9 eV. Counting unstable charges too, 27 of 424 states fell by over 0.1 eV. This record's values include no such further random structures.", "To scale any error here, 0.1 eV is 8.7% of this crystal's gap in HSE06. The tests and other runs of ours that the methods' notes cite mostly used earlier builds of the programs."], "on r²SCAN+rVV10": ["Aligned by the mean electrostatic potential, HSE06's valence-band top lies 0.20 eV below r²SCAN+rVV10's, and its conduction-band bottom 0.17 eV above r²SCAN+rVV10's, whose gap is 0.79 eV with the supercell's settings. Unless it is said below, a deep level stays put while those edges move, so its depth changes by that edge's shift.", "With r²SCAN+rVV10, VASP also relaxed the states that are stable or nearly so in a larger supercell, of 128 atoms whose images lie 16.1 Å apart, and corrected them likewise. That changed their energies by +0.10 eV at 0 and +0.04 eV at −1. In that cell they and the perfect crystal were last relaxed with four k-points in place of one, which by itself changed their energies by up to 0.04 eV. The results include those changes, while the structures and the relaxation that follows a capture are the first cell's. Any other charge takes the change of the nearest one that was repeated. Counting from the valence-band top, the first cell alone gave (0/−1) at 0.36 eV. Not all of that is settled.", "It isn't clear whether one of its orbitals shifts with a band edge from r²SCAN to HSE06, which leaves its donor level and its acceptor level unsettled.", "At a charge of −1, with one unpaired electron and 71% of the atoms' spin on one C, it has 3 In at 2.18 Å, where Se had 3 In at 2.64 Å, and lies 0.6 Å off the site. At a charge of 0, it has 3 In at 2.17 Å, where Se had 3 In at 2.64 Å, and lies 0.6 Å off the site.", "At a charge of 0 the defect can capture an electron from the conduction-band bottom, which frees 0.85 eV. The atoms then move, by 1.4 amu^½ Å in mass-weighted distance, and give 0.09 eV to phonons, so the emission peaks at 0.76 eV. Of that relaxation, 0.05 eV is the correction for the cell's size, mostly for the ions' polarisation beyond it. The motion and its forces are only those within the cell. They relax too little within the cell for the phonons' energy to be told from noise, but by a classical estimate the band is 0.16 eV wide at half its height at 300 K. As it came, that energy is 23 meV, for a Huang–Rhys factor of 3.9, which is only for information. The two states' parabolas cross 1.6 eV up, which is the classical barrier to capture without light. Any error in HSE06's gap passes into these energies. With so little relaxation the barrier can't be told from noise either. In our tests of an earlier version of this method in GaN, emission peaks were 0.15 to 0.9 eV too low, or 4 to 26% of its gap.", "These numbers aren't settled, and are only for information. Counted from the valence-band top, the runs put the level (0/−1) at 0.31 eV.", "The chemical potentials rest on energies at 0 K in r²SCAN+rVV10, by our DFT code, of the elements, the host and any competing phases, each relaxed within its symmetry and searched for lower magnetic states in small cells. Those phases were picked from lists of known and predicted crystals by earlier calculations and learned potentials' estimates, so one may have been missed. Unmeasured cells that seem to be only the host with a little of the guest weren't counted."], "on HSE06": ["Our DFT code then relaxed the perfect cell and three of the defect's structures in HSE06, on the same lattice but without dispersion forces. The perfect cell's atoms moved by up to 0.03 Å, which gained 0.04 eV, and the defect's structures were given the same moves beforehand. The valence-band top and the gap of 1.15 eV are HSE06's by our DFT code for the crystal's own cell, whose atoms were relaxed likewise, but on a k-mesh and with its symmetry kept. That narrowed the gap by 0.01 eV.", "At each structure's end our DFT code searched for a lower electronic state, with the net spin free. The atoms were held in that search, so it can miss a state that is lower only once they have moved. For the states that count it found none more than 0.03 eV lower.", "With r²SCAN+rVV10, VASP also relaxed the states that are stable or nearly so in a larger supercell, of 128 atoms whose images lie 16.1 Å apart, and corrected them likewise. That changed their energies by +0.10 eV at 0 and +0.04 eV at −1. In that cell they and the perfect crystal were last relaxed with four k-points in place of one, which by itself changed their energies by up to 0.04 eV. HSE06 wasn't run in that cell, and its energies at those charges are given the same changes. Any other charge takes the change of the nearest one that was repeated.", "As the Fermi level rises through the gap, the defect's charge goes from 0 to −1. (0/−1) lies 0.25 eV above the valence-band top and 0.89 eV below the conduction-band bottom. No positive state was found to be stable in the gap.", "Counting from the valence-band top, the study from r²SCAN+rVV10's energies, in HSE06's gap of 1.16 eV on r²SCAN's structure, has (0/−1) at 0.31 eV. Not all of that study's levels are settled.", "At a charge of −1, with one unpaired electron and 68% of the atoms' spin on one C, it has 3 In at 2.16 Å, where Se had 3 In at 2.63 Å, and lies 0.6 Å off the site. At a charge of 0, it has 3 In at 2.17 Å, where Se had 3 In at 2.63 Å, and lies 0.7 Å off the site.", "The defect's own relaxation in HSE06 gained 0.01 eV at 0, 0.01 eV at −1 and 0.01 eV at −2.", "At a charge of 0 the defect can capture an electron from the conduction-band bottom, which frees 0.89 eV. The atoms then move, by 1.5 amu^½ Å in mass-weighted distance, and give 0.11 eV to phonons, so the emission peaks at 0.78 eV. Of that relaxation, 0.05 eV is the correction for the cell's size, mostly for the ions' polarisation beyond it. The motion and its forces are only those within the cell. They relax too little within the cell for the phonons' energy to be told from noise, but by a classical estimate the band is 0.18 eV wide at half its height at 300 K. As it came, that energy is 24 meV, for a Huang–Rhys factor of 4.6, which is only for information. The two states' parabolas cross 1.4 eV up, which is the classical barrier to capture without light. Any error in HSE06's gap passes into these energies. With so little relaxation the barrier can't be told from noise either. This hybrid's light, as it's calculated here, wasn't checked against measurement."], "on DD-RSH-CAM": ["Our DFT code then relaxed the perfect cell and three of the defect's structures in DD-RSH-CAM, on the same lattice but without dispersion forces. The perfect cell's atoms moved by up to 0.01 Å, which gained 0.04 eV, and the defect's structures were given the same moves beforehand. The valence-band top and the gap of 1.45 eV are DD-RSH-CAM's by our DFT code for the crystal's own cell, whose atoms were relaxed likewise, but on a k-mesh and with its symmetry kept. That narrowed the gap by 0.03 eV. DD-RSH-CAM's share of exact exchange falls from 100% at short range to 14% at long range, which is the inverse of the crystal's electronic permittivity, and is half way between at 0.4 Å.", "At each structure's end our DFT code searched for a lower electronic state, with the net spin free. The atoms were held in that search, so it can miss a state that is lower only once they have moved. For the states that count it found none more than 0.03 eV lower.", "With r²SCAN+rVV10, VASP also relaxed the states that are stable or nearly so in a larger supercell, of 128 atoms whose images lie 16.1 Å apart, and corrected them likewise. That changed their energies by +0.10 eV at 0 and +0.04 eV at −1. In that cell they and the perfect crystal were last relaxed with four k-points in place of one, which by itself changed their energies by up to 0.04 eV. DD-RSH-CAM wasn't run in that cell, and its energies at those charges are given the same changes. Any other charge takes the change of the nearest one that was repeated.", "As the Fermi level rises through the gap, the defect's charge goes from 0 to −1. (0/−1) lies 0.36 eV above the valence-band top and 1.09 eV below the conduction-band bottom. No positive state was found to be stable in the gap.", "Counting from the valence-band top, the study from r²SCAN+rVV10's energies, in HSE06's gap of 1.2 eV, has (0/−1) at 0.31 eV. That puts (0/−1) 0.85 eV below HSE06's conduction-band bottom. Not all of that study's levels are settled.", "At a charge of −1, with one unpaired electron and 69% of the atoms' spin on one C, it has 3 In at 2.17 Å, where Se had 3 In at 2.63 Å, and lies 0.6 Å off the site. At a charge of 0, it has 3 In at 2.17 Å, where Se had 3 In at 2.63 Å, and lies 0.7 Å off the site.", "The defect's own relaxation in DD-RSH-CAM gained 0.01 eV at 0, 0.01 eV at −1 and 0.00 eV at −2.", "At a charge of 0 the defect can capture an electron from the conduction-band bottom, which frees 1.09 eV. The atoms then move, by 1.6 amu^½ Å in mass-weighted distance, and give 0.12 eV to phonons, so the emission peaks at 0.97 eV. Of that relaxation, 0.05 eV is the correction for the cell's size, mostly for the ions' polarisation beyond it. The motion and its forces are only those within the cell. They relax too little within the cell for the phonons' energy to be told from noise, but by a classical estimate the band is 0.18 eV wide at half its height at 300 K. As it came, that energy is 24 meV, for a Huang–Rhys factor of 4.8, which is only for information. The two states' parabolas cross 2.0 eV up, which is the classical barrier to capture without light. Any error in DD-RSH-CAM's gap passes into these energies. With so little relaxation the barrier can't be told from noise either. This hybrid's light, as it's calculated here, wasn't checked against measurement."]}, "run_times": ["HSE06 single point, with a search for lower states, in our DFT code, 2 runs (48 atoms): 303 to 321 s each on 8 vCPUs (AMD EPYC).", "HSE06 relaxation, with a search for lower states, in our DFT code, 4 runs (48 atoms): 286 to 926 s each on 8 vCPUs (AMD EPYC, Intel Xeon).", "HSE06 band edges of the host in our DFT code, 2 runs (4 atoms): 15 to 27 s each on 16 vCPUs (AMD EPYC, Intel Xeon).", "HSE06 relaxation of the host's own cell in our DFT code (4 atoms): 19 s on 8 vCPUs (Intel Xeon).", "DD-RSH-CAM single point, with a search for lower states, in our DFT code, 2 runs (48 atoms): 411 to 464 s each on 8 vCPUs (AMD EPYC).", "DD-RSH-CAM relaxation, with a search for lower states, in our DFT code, 4 runs (48 atoms): 429 to 2,177 s each on 8 vCPUs (AMD EPYC, Intel Xeon).", "DD-RSH-CAM band edges of the host in our DFT code, 2 runs (4 atoms): 19 to 27 s each on 16 vCPUs (AMD EPYC).", "DD-RSH-CAM relaxation of the host's own cell in our DFT code (4 atoms): 23 s on 8 vCPUs (Intel Xeon).", "HSE06 single point of a reference in our DFT code, 2 runs (3 to 4 atoms): 16 to 19 s each on 8 vCPUs (AMD EPYC).", "r²SCAN+rVV10 single point, with a search for lower states, in our DFT code, 3 runs (48 atoms): 76 to 126 s each on 8 vCPUs (AMD EPYC, Intel Xeon).", "r²SCAN+rVV10 single point of a reference in our DFT code, 2 runs (3 to 4 atoms): 3 to 10 s each on 8 vCPUs (AMD EPYC, Intel Xeon)."]}